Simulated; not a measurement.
{"formula": "RhTaO4", "space_group": "I4_1md", "property": "elastic stiffness", "method": {"name": "r²SCAN, from the stresses under strains of about 1% with the atoms relaxed, at 0 K", "program": "dft", "known_error": "In our tests of r²SCAN on semiconductors and insulators without moments, the bulk modulus was typically 6% from the measured one (167 crystals), and the shear modulus 4%, mostly too high (57)."}, "notes": ["The constants are the independent ones, in Voigt's notation, with x along a and y in the plane of a and b.", "The first three moduli are a polycrystal's, as Hill's means of Reuss's and Voigt's bounds, and they give the sound speeds and the Debye temperature. The hydrostatic bulk modulus is a single crystal's, in the limit of zero pressure. The minimum conductivity is Cahill's estimate of what vibrations alone would carry in the same solid fully disordered, at high temperature, and isn't the crystal's.", "An elastically stable crystal can still have unstable vibrations.", "The values leave out spin–orbit coupling.", "The remaining notes are on the crystal's structure and ground state.", "In our tests on compounds of Rh, Ir, Pd, Pt or Au with oxygen or a halogen, the gap in r²SCAN was typically 30 to 50% narrower than HSE06's, which may itself be too wide."], "caution": "Some of these results are doubtful; see the notes after them.", "structure": {"cell": {"a": 6.681, "c": 6.031}, "sites": [["Rh", "4a", 0, 0, 0], ["Ta", "4a", 0, 0, 0.4871], ["O", "8b", 0, 0.1972, 0.7416], ["O", "8b", 0, 0.2016, 0.2599]], "relaxed_in": "r²SCAN", "starting_structure": "a calculated one from the Materials Project"}, "values": {"bulk_modulus_GPa": 249, "shear_modulus_GPa": 93.9, "young_modulus_GPa": 250, "poisson_ratio": 0.33, "elastically_stable": true, "elastic_constants_GPa": {"C11": 518, "C12": 31.7, "C13": 190, "C33": 385, "C44": 98.0, "C66": 31.9}, "density_g_per_cm3": 8.58, "hydrostatic_bulk_modulus_GPa": 249, "bulk_modulus_bounds_GPa": [249, 249], "shear_modulus_bounds_GPa": [75.1, 113], "universal_anisotropy_index": 2.5, "bulk_over_shear_modulus": 2.65, "young_moduli_along_x_y_z_GPa": [415, 415, 254], "linear_compressibilities_along_x_y_z_per_TPa": [1.4, 1.4, 1.21], "longitudinal_sound_speed_km_per_s": 6.61, "transverse_sound_speed_km_per_s": 3.31, "mean_sound_speed_km_per_s": 3.71, "debye_temperature_K": 494, "minimum_lattice_thermal_conductivity_W_per_m_K": 1.5}, "ground_state": {"method": "r²SCAN", "program": "dft", "energy_above_hull_meV_per_atom": 12, "magnetic_order": "none"}, "notes_on_the_results": {"notes": ["The crystal is so anisotropic that its polycrystal's shear modulus, and what follows from that, is only a rough guide.", "The remaining notes are on the crystal's structure and ground state.", "The crystal lies 12 meV per atom above another structure of this formula, one from our own calculations in space group P-42_1m."]}, "run_times": {"this_property": ["r²SCAN relaxation in a fixed cell for the elastic constants, 5 runs (12 atoms, 5×5×5 k-mesh): from 13 s (2 steps) to 64 s (5 steps) on 4 vCPUs, summing to 3.2 min."]}}